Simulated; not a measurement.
{"formula": "Bi2S6O21", "space_group": "P-1", "property": "point defect", "of": {"defect": "Bi vacancy", "site": ["Bi", "2i", 0.0821, 0.0927, 0.2639]}, "method": {"name": "r²SCAN supercell at one k-point, searched from several starting structures in PBEsol, corrected for its size, and set against HSE06's band edges", "program": "VASP 6.6.1, with our DFT code for the band edges and the permittivity, and pydefect 0.10.1 for the correction", "known_error": "This sort of defect wasn't checked systematically, but donors' levels deeper than 0.1 eV were 0.4 eV from measured ones on average, and anion vacancies' 0.6 eV; formation energies were 0.5 eV off for Schottky and Frenkel pairs, nearly all in halides, and a like calculation of neutral oxygen vacancies was 0.8 eV off."}, "notes": ["The band edges are HSE06's, by our DFT code, 6.0 eV apart. Aligned by the mean electrostatic potential, HSE06's valence-band top lies 0.78 eV below r²SCAN's, and its conduction-band bottom 0.32 eV above r²SCAN's, whose gap is 4.86 eV with the supercell's settings. These values leave out spin–orbit coupling, which narrows the ground state's gap by 1.14 eV. Unless it is said below, a deep level stays put while those edges move, so its depth changes by that edge's shift.", "Only the nearest neighbours are listed, so longer bonds may be left out. An element's sites are numbered in the order in which the structure lists them.", "The remaining notes are on the crystal's structure and ground state.", "With spin–orbit coupling a gap in r²SCAN is usually too narrow, so it needn't be nearer the real one than the gap without."], "caution": "Some of these results are doubtful; see the notes after them.", "structure": {"cell": {"a": 6.623, "b": 10.239, "c": 11.66, "alpha": 90.78, "beta": 96.42, "gamma": 94.46}, "sites": [["Bi", "2i", 0.0821, 0.0927, 0.2639], ["Bi", "2i", 0.3326, 0.4138, 0.7196], ["S", "2i", 0.0812, 0.8112, 0.4512], ["S", "2i", 0.1413, 0.445, 0.2375], ["S", "2i", 0.172, 0.1672, 0.9297], ["S", "2i", 0.2023, 0.6686, 0.9063], ["S", "2i", 0.4268, 0.0694, 0.7733], ["S", "2i", 0.4586, 0.7022, 0.5398], ["O", "2i", 0.0028, 0.9106, 0.1304], ["O", "2i", 0.0054, 0.5087, 0.6904], ["O", "2i", 0.0236, 0.422, 0.1108], ["O", "2i", 0.0314, 0.8035, 0.569], ["O", "2i", 0.0747, 0.2476, 0.6344], ["O", "2i", 0.16, 0.9409, 0.42], ["O", "2i", 0.1761, 0.7761, 0.8259], ["O", "2i", 0.1834, 0.1666, 0.0529], ["O", "2i", 0.206, 0.2969, 0.8826], ["O", "2i", 0.2148, 0.3203, 0.2734], ["O", "2i", 0.2256, 0.703, 0.0254], ["O", "2i", 0.2433, 0.0081, 0.707], ["O", "2i", 0.2609, 0.7162, 0.442], ["O", "2i", 0.306, 0.5423, 0.2217], ["O", "2i", 0.3455, 0.5789, 0.8708], ["O", "2i", 0.3702, 0.0881, 0.9049], ["O", "2i", 0.3736, 0.6258, 0.6294], ["O", "2i", 0.4087, 0.0141, 0.2096], ["O", "2i", 0.4178, 0.3733, 0.5282], ["O", "2i", 0.4577, 0.1683, 0.426], ["O", "2i", 0.4846, 0.1992, 0.7338]], "relaxed_in": "r²SCAN", "starting_structure": "a calculated one from the Materials Project"}, "values": {"stable_charges": null, "transition_levels": null, "formation_energy_with_fermi_level_at_valence_band_top_eV": null, "formation_energy_with_fermi_level_in_mid_gap_eV": null}, "ground_state": {"method": "r²SCAN", "program": "our DFT code", "energy_above_hull_meV_per_atom": 0, "magnetic_order": "none"}, "notes_on_the_results": {"notes": ["Charges from +3 to −3 were calculated, in a supercell of 116 atoms whose images lie 11.8 Å apart. There, at one mean-value k-point, away from Γ, VASP relaxed 142 defect structures with PBEsol, and then, with r²SCAN, the best at each charge that the defect held. A relaxation stops, often at its first step in the second functional, once it is predicted to gain under 4 meV more in the first or 8 meV in the second, and that gain is counted. One that runs out of steps may have up to 50 meV left. The size correction (after Kumagai and Oba) uses a static permittivity of 9.9 to 17.2 by axis. Each of two sites of Bi had its own search through the charges. The numbers here are for the site Bi1, on which the defect costs least in PBEsol at a charge of −3.", "The defect's levels aren't settled, since at a charge of −3 a run didn't finish or didn't settle, and at a charge of +3 and +2 the whole cell rearranged.", "The study goes on without counting those runs of the defect, so none of the numbers below is settled. That leaves no calculated state at a charge of +3, though one there may be stable. It may lie far lower, so any formation energy below may be far too high, and any charge beyond those that were calculated is a guess. As the Fermi level rises through the gap, the defect's charge goes from +1 to −2, then −3. (+1/−2) isn't settled: at a charge of 0, its hole might trap itself in so polar a crystal, and no distortion that would trap it was calculated. The charge of +1 may not be stable at all, since the state at a charge of 0 may lie lower. (−2/−3) lies 2.91 eV above the valence-band top and 3.04 eV below the conduction-band bottom: its hole traps itself on a pair of O that were 2.45 Å apart. That comes from the closed shell's own orbital, counted from the band edge, which avoids the self-interaction that spreads such a carrier. This level moves with that edge, so HSE06's shift is no part of its depth.", "At a charge of −3, its 8 nearest O (at first 2.38 to 2.72 Å away) move by up to 0.3 Å outwards. At a charge of +1, one O atom nearby moves 2.7 Å, into the empty site, and then has 2 O at 1.43 to 1.48 Å. At a charge of −2 the defect has the trapped hole. It is shared by two O, which close from 2.45 to 2.28 Å and hold 62% and 28% of its orbital.", "Formation energy, not settled: 0.83 eV with the Fermi level in mid-gap (4.31 eV at the valence-band top and −8.10 eV at the conduction-band bottom), under the conditions of growth that favour the defect most, with a chemical potential, counted from the element at 0 K, of −4.67 eV for Bi, in equilibrium with O₂ gas at 1000 K and 1 bar and solid SO₃ from the Materials Project. Under the conditions that favour it least, it costs 1.84 eV more. Where the energy is below zero, the defect would form until it had moved the Fermi level.", "At a charge of −2 the defect can capture an electron from the conduction-band bottom, which frees 3.04 eV. Its luminescence isn't settled, since its levels aren't, so these numbers are only for information. The atoms then move, by 4.3 amu^½ Å in mass-weighted distance, and give 1.58 eV to phonons, so the emission peaks at 1.47 eV. Of that relaxation, 0.36 eV is the correction for the cell's size, mostly for the ions' polarisation beyond it. The motion and its forces are only those within the cell. By the forces that set off that motion, the phonons' mean energy is 86 meV, and so the Huang–Rhys factor is 18. That makes the band 0.87 eV wide at half its height in the cold, and 0.90 eV at 300 K. The two states' parabolas cross 0.34 eV up, which is the classical barrier to capture without light. Any error in HSE06's gap passes into these energies.", "At a charge of +3, +2, +1, −1 and −3 at least one starting structure didn't settle, or rearranged the whole cell, and is left out. At a charge of −1 or above, the vacancy's holes can bond the anions around it in many ways. So further starting structures brought those anions together, or moved one towards the empty site. The most promising new structures, if any, were also relaxed in r²SCAN, and count where it finds them clearly lower. A still lower one isn't ruled out.", "The levels on the other site are only for information, and are from r²SCAN's energies, counted from HSE06's valence-band top. On Bi2 it costs 0.02 eV less in mid-gap, and has (+1/−2) unsettled at 0.77 eV; (−2/−3) at 3.06 eV, though that isn't settled. On Bi2 the levels aren't settled, since at a charge of +3 a run didn't finish or didn't settle. So a lower state on another site may have been missed.", "These further numbers aren't settled. A state at a charge of 0 isn't counted, since this method can't put a further, loosely held hole on the same footing as the trapped first one. States at a charge of +3 and +2 aren't counted, since the whole cell rearranged. If they are counted, then by r²SCAN's own states, at +3, +2, +1, 0, −1, −2 and −3, without the trapped one, (0/−1) lies 0.58 eV inside the valence band, (+3/+1) lies 0.65 eV above the valence-band top, (+1/−1) lies 1.02 eV above the valence-band top and the uncounted state at a charge of +2 misses being stable by 0.50 eV. A carrier in a wide orbital is counted from its band edge there, and moves with it from r²SCAN to HSE06. The energy of so spread a hole depends on the cell. At its one k-point, the perfect crystal's highest filled level lies 0.02 eV below the valence-band top.", "The remaining notes are on the crystal's structure and ground state.", "The ground state's band edges weren't searched for again with spin–orbit coupling, so its gap with that may be too wide.", "Without spin–orbit coupling, a wide gap in r²SCAN of an oxide of Bi is typically within about 10% of the measured edge of absorption."]}, "run_times": {"this_property": ["Our DFT code, r²SCAN single point, 2 runs (58 atoms): 15 s (16 k-points) and 37 s (60 k-points) on 16 vCPUs (AMD EPYC).", "Our DFT code, HSE06 single point with band energies (58 atoms, 8 k-points, bands at 4 k-points): 5.1 min on 32 vCPUs (AMD EPYC).", "Our DFT code, r²SCAN single point with band energies (58 atoms, 30 k-points, bands at 4 k-points): 27 s on 16 vCPUs (AMD EPYC).", "Our DFT code, r²SCAN DFPT Γ-point phonons, permittivity and Born charges with their ground state (58 atoms, 16 k-points, further k-points of its own for the field's response): 5.3 min on 16 vCPUs (AMD EPYC).", "pydefect, finite-size charge corrections, 138 runs: 2 to 5 s each on 4 vCPUs, summing to 5.9 min.", "Its runs, timed or not, include those on the perfect crystal, and any on an element, but not those behind its hull of competing phases."]}}